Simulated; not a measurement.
{"formula": "AgBS2", "space_group": "C2/c", "property": "infrared spectrum", "method": {"name": "r²SCAN+rVV10, from the harmonic vibrations at Γ and the Born charges, with the response to a field in r²SCAN", "program": "dft", "known_error": "In our tests of r²SCAN on 200 measured infrared and Raman lines of 41 crystals, half of the frequencies were within 1.6% and nine in ten within 7%, soft ones worst, but no intensity was compared with a measurement."}, "notes": ["By symmetry, the optical modes are 5Ag + 7Bg, seen in Raman spectra alone; and 4Au + 5Bu, seen in infrared spectra alone.", "Only a few kinds of bond are examined in naming a mode's motion, so it may also stretch others.", "The lines are at their harmonic, transverse frequencies, and a negative one is imaginary. Stability away from Γ wasn't calculated. Intensities are areas, averaged over directions and for a mole of the formula as it's written. A relative one has the largest as 100, and is null where symmetry forbids the line. Brackets give the direction of the field that is absorbed. Only the main shares of the kinetic energy are given.", "The remaining notes are on the crystal's structure and ground state.", "r²SCAN+rVV10 puts Cu's and Ag's filled d levels too high, so such a compound's gap is typically 0.6 to 1.1 eV too narrow, and can close."], "caution": "Some of these results are doubtful; see the notes after them.", "structure": {"cell": {"a": 7.74, "b": 8.542, "c": 5.174, "beta": 120.53}, "sites": [["Ag", "4e", 0, 0.086, 0.25], ["B", "4e", 0, 0.4944, 0.25], ["S", "8f", 0.1495, 0.3806, 0.6196]], "relaxed_in": "r²SCAN+rVV10", "starting_structure": "a calculated one from the Alexandria database"}, "values": {"infrared_active_lines": 9, "strongest_line_cm-1": 634, "its_intensity_km_per_mol": 834, "total_intensity_km_per_mol": 1246, "highest_polar_longitudinal_frequency_cm-1": 723, "lines": [{"frequency_cm-1": -13, "symmetry": "Bu (⊥ b)", "relative_intensity": 3, "raman_active": false, "kinetic_energy": "S 50%, Ag 41%"}, {"frequency_cm-1": 61, "symmetry": "Ag", "relative_intensity": null, "raman_active": true, "kinetic_energy": "Ag 100%"}, {"frequency_cm-1": 65, "symmetry": "Au (∥ b)", "relative_intensity": 4, "raman_active": false, "kinetic_energy": "S 50%, Ag 41%"}, {"frequency_cm-1": 71, "symmetry": "Bg", "relative_intensity": null, "raman_active": true, "kinetic_energy": "Ag 71%, S 29%"}, {"frequency_cm-1": 74, "symmetry": "Bg", "relative_intensity": null, "raman_active": true, "kinetic_energy": "Ag 88%"}, {"frequency_cm-1": 205, "symmetry": "Bg", "relative_intensity": null, "raman_active": true, "kinetic_energy": "S 61%, Ag 39%"}, {"frequency_cm-1": 218, "symmetry": "Bu (⊥ b)", "relative_intensity": 3, "raman_active": false, "kinetic_energy": "S 67%, Ag 22%"}, {"frequency_cm-1": 243, "symmetry": "Ag", "relative_intensity": null, "raman_active": true, "kinetic_energy": "S 98%"}, {"frequency_cm-1": 253, "symmetry": "Bu (⊥ b)", "relative_intensity": 1, "raman_active": false, "kinetic_energy": "S 80%, Ag 19%"}, {"frequency_cm-1": 265, "symmetry": "Ag", "relative_intensity": null, "raman_active": true, "kinetic_energy": "S 85%, B 15%"}, {"frequency_cm-1": 297, "symmetry": "Au (∥ b)", "relative_intensity": 0, "raman_active": false, "kinetic_energy": "S 98%"}, {"frequency_cm-1": 297, "symmetry": "Bg", "relative_intensity": null, "raman_active": true, "kinetic_energy": "S 85%"}, {"frequency_cm-1": 384, "symmetry": "Au (∥ b)", "relative_intensity": 0, "raman_active": false, "kinetic_energy": "S 100%"}, {"frequency_cm-1": 402, "symmetry": "Bg", "relative_intensity": null, "raman_active": true, "kinetic_energy": "S 90%"}, {"frequency_cm-1": 443, "symmetry": "Ag", "relative_intensity": null, "raman_active": true, "kinetic_energy": "S 99%"}, {"frequency_cm-1": 560, "symmetry": "Bg", "relative_intensity": null, "raman_active": true, "kinetic_energy": "B 83%, S 17%", "motion": "stretches B–S"}, {"frequency_cm-1": 613, "symmetry": "Ag", "relative_intensity": null, "raman_active": true, "kinetic_energy": "B 82%, S 18%", "motion": "stretches B–S"}, {"frequency_cm-1": 634, "symmetry": "Bu (⊥ b)", "relative_intensity": 100, "raman_active": false, "kinetic_energy": "B 85%, S 15%", "motion": "stretches B–S"}, {"frequency_cm-1": 682, "symmetry": "Au (∥ b)", "relative_intensity": 11, "raman_active": false, "kinetic_energy": "B 83%, S 17%", "motion": "stretches B–S"}, {"frequency_cm-1": 686, "symmetry": "Bu (⊥ b)", "relative_intensity": 28, "raman_active": false, "kinetic_energy": "B 83%, S 17%", "motion": "stretches B–S"}, {"frequency_cm-1": 796, "symmetry": "Bg", "relative_intensity": null, "raman_active": true, "kinetic_energy": "B 94%", "motion": "stretches B–S"}]}, "ground_state": {"method": "r²SCAN+rVV10", "program": "dft", "energy_above_hull_meV_per_atom": 58, "magnetic_order": "none"}, "notes_on_the_results": {"notes": ["The Born charges, as means over directions and each element's atoms, are 1.10 for Ag, 1.52 for B and −1.31 for S. A line's dipole needn't follow from the mean Born charges, since their principal values run from 0.75 to 1.33 for Ag, from 0.74 to 2.79 for B and from −1.91 to −0.67 for S.", "The lowest vibration at Γ, at 13i cm⁻¹, is too near zero to tell whether the crystal would distort.", "The remaining notes are on the crystal's structure and ground state.", "The crystal's relaxation moved far from the starting structure.", "The crystal's strongest bonds, judged by their lengths, formed layers before its relaxation, and now form a three-dimensional network.", "The crystal lies 58 meV per atom above another structure of this formula, one from our own calculations in space group Ima2."]}, "run_times": {"this_property": ["r²SCAN+rVV10 finite-difference Γ-point phonons with their ground state (8 atoms, 96 k-points): 30 s on 16 vCPUs (AMD EPYC).", "r²SCAN DFPT permittivity and Born charges with their ground state (8 atoms, 96 k-points, further k-points of its own for the field's response): 18 s on 16 vCPUs (AMD EPYC).", "Together these used 13 vCPU-minutes."]}}